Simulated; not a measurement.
{"title": "A matched pair for the selective deposition of Ru: Ru(EtCp)₂, with pyridine as the inhibitor, on Ru(0001) and on AlN", "precursor": "Ru(EtCp)₂ [bis(ethylcyclopentadienyl)ruthenium]", "inhibitor": "pyridine", "co-reactant": "H₂ [hydrogen]", "series": ["Selective deposition: Ru(EtCp)₂ [bis(ethylcyclopentadienyl)ruthenium], after each inhibitor, on two surfaces. The first is bare Ru(0001), and the second is AlN(0001), with NH₂ on three in four of the top Al atoms and NH₃ on the rest", "Selective deposition: Ru(EtCp)₂ [bis(ethylcyclopentadienyl)ruthenium], after pyridine, on two surfaces. The first is bare Ru(0001), and the second is each member in turn"], "method": "Plane-wave PAW DFT, on periodic slabs. Learned potentials quenched any glass and proposed the poses and paths, and r²SCAN+rVV10 refined the lowest, so it gives the structures, bond lengths and charges. The other functionals' energies are single points on those structures, with hybrids only where the slab has a gap. A lower pose or path may exist, and only a few sorts of first reaction were searched. On a layer those were up to three sorts at what is left of the surface, and one attack on the inhibitor.", "known_errors": "Such calculations failed our test of whether they predict a measured selectivity. A kinetic rule, which we fixed beforehand, turned their energies into a call of growth on one surface, on the other, or with no selectivity. It was right for 22 of 50 published cases (44%), where always saying “no selectivity” is right for 25. Of the 25 selective cases it got 6 and had 3 backwards, and it called 9 of the other 25 selective. Where all the functionals agreed it was right for 19 of 38. On 24 further cases it got 11, as does that same guess. This tests the slabs, the energies and that rule together, and says nothing of any one energy's accuracy. The simpler comparisons of rates that are given here weren't tested themselves, and neither they nor the methods' agreement should be read as a forecast of whether or where a film grows. Each surface is one small, ideal patch, which is taken to stay as it is. A rate is that of the most reactive site that was found, however scarce, so a face with few such sites can seem as reactive as one with many. Steps, grain boundaries, dirt, later reactions, the precursor's decomposition in the gas and the growth of nuclei are left out, so a ratio of first steps' rates isn't a film's selectivity. This method's transition states missed our check against measurements: r²SCAN+rVV10 put 18 of 19, mostly of small molecules on silicon and metals, lower against the gas than experiments do, and was off by 0.38 eV on average (76% of their mean size, or 3.7 decades in a rate at 250 °C), and rev-vdW-DF2 by 0.30 eV (59%). A second check judged r²SCAN+rVV10's mean errors by pass marks that we fixed beforehand. Its measurements are mostly of small molecules, and its desorptions mostly of weakly bound ones, near 200 K. The 55 free-energy barriers to desorption from metals were 22% off, mostly too high, which passes, but is no better than guessing one value for all (rev-vdW-DF2 was 30% off, mostly too low, and misses). Without Au and Ag r²SCAN+rVV10's error is 32%, which would miss. The 31 on bare oxides and graphite were 18% off, which passes (rev-vdW-DF2 was 29% off, and misses). The 20 prefactors of desorption were 1.5 decades off, mostly too high, which only just passes, but is no better than guessing one value for all. The 16 free-energy barriers to a first reaction on metals were 26% off, mostly too low, which misses (rev-vdW-DF2 was 26% off, mostly too low, and misses). The 14 free-energy barriers to a layer's decomposition on metals were 51% off, mostly too high, which misses, and is no better than guessing one value for all (rev-vdW-DF2 was 50% off, and misses). The worst was four times too high, in a perfect layer that left its fragments no free site, and 3 more layers gave no value. The 10 chances that a precursor reacts at a collision were 4.2 decades off, too high in 8, which misses, and is no better than guessing one value for all (rev-vdW-DF2 was 4.0 decades off, too high in 8, and misses). About half of those references are our estimates from the dose that saturates a face, whereas the calculation is for its best site. The 12 chances that H₂ or CH₄ reacts at a collision with a metal were 1.6 decades off, too high in 12, which passes (rev-vdW-DF2 was 1.0 decades off, too high in 10, and passes). The 43 full layers' densities were 27% off, which misses. On metals the outcome was right for 42 of 43 molecules that react on heating, and 18 of 27 that leave whole, which misses. Another 5 of its slowest cases hadn't ended. No rate was checked for a precursor of Mo, Ru or Hf, on a native oxide, or for any precursor on a layer.", "definitions": "Energies are electronic ones, in eV, with no zero-point term. A binding energy, a top and a reaction energy count from the surface and the molecule apart, and are negative where they lie lower. A reaction's top is its highest saddle, or what stands in for one, and its products may lie higher still. Its barrier is that top above the whole molecule's bound state, as it's given. No barrier was searched between that state and the gas or a path's start, so the desorption barrier is taken as the binding's size. A reaction's values are those of the site where its path was followed, and its product may lie lower at another. A table of the fastest reaction's rates takes each method's own fastest at each temperature. But on a layer each reaction's way in from the gas was followed too, and gives the top where it's the harder step. A layer's loss counts from the intact layer, with any co-reactant apart. It's that of one of the better-held molecules, so a weaker one may go sooner, and the last ones later. A method that has no value for it is given r²SCAN+rVV10's in the fates. Those and the uptakes are a freshly dosed layer's, before any co-reactant. A star marks what is bound to the surface, and ·H a molecule or ligand that has taken up a hydrogen.", "rates": {"about": "Rates are by transition-state theory, from each named method's energies on r²SCAN+rVV10's structures, with a value for each temperature. The spread is the range of the methods' logarithms. rev-vdW-DF2 and optB88-vdW are close kin, so their agreement shows little. Gases are ideal, with their translation, rigid rotation, symmetry number and spin. Calculated vibrations are r²SCAN+rVV10's harmonic ones, of the whole molecule and of the surface's light atoms that it engages. A small imaginary one counts as real, and any under 50 cm⁻¹ is raised to that. Estimated vibrations come from a rule of ours, which turns a gas's rigid motions into soft vibrations and is fitted to calculated ones, so their prefactors are only typical ones. On 919 calculated states, most of them outside that fit, it misses the free energy's thermal part by 12% on average (about 13-fold in a rate at 280 °C), and by far more with bulky ligands, so it's shifted to match a like calculated state where there is one. For a bulky precursor that is bonded or reacting on an insulator's layer, that shift instead comes from fits of ours to how tightly its structure is held, made on about 4,000 calculated states. With each face left out in turn, they miss those states' thermal part by 5% on average (about threefold in a rate at 250 °C). They're less sure in the most crowded states, and at a top that is no saddle. On a conductor's layer the same fits are used, and are less sure, since they were made on insulators. They're corrected there by half of their mean miss on the clean face, for that precursor or else for others. Every site is taken to cover 0.2 nm², to match the calculated one, to ignore its neighbours and to trap each molecule that strikes it while it's empty. Desorption follows from that by detailed balance. “At once” marks a constant over kT/h, about 10¹³ s⁻¹, where this theory fails and no spread is given. A reaction's rate is how fast an unreacted site is converted for good, if that were its only reaction. A product can fall back until its by-product leaves, or until a further step uses it up, which is assumed to take a second. Only the time that a site spends unreacted is counted, so a rate can exceed that step's. A layer's group that leaves as a molecule counts as lost only once it's in the gas. An H atom that splits off an arriving molecule on a metal is assumed not to return. The rate includes the wait for a molecule, so it can't exceed the collisions, and methods that all reach that limit may still differ on the barrier. Tunnelling, other conformers and a weakly bound molecule's free gliding are left out, so the spread isn't the whole error. These are single steps on an ideal face, and not rates of growth.", "celsius": [150, 250, 350], "pressures_Pa": {"precursor": 10, "inhibitor": 100, "co-reactant": 100}}, "surfaces": {"Ru(0001)": {"is": "bare Ru(0001)", "work_function_eV": {"r²SCAN+rVV10": 5.15}}, "AlN": {"is": "AlN(0001), with NH₂ on three in four of the top Al atoms and NH₃ on the rest", "note": "The slab is undoped, so the field of the crystal's spontaneous polarisation isn't screened by carriers. Its lowest empty level lies at its back, which narrows its gap and can take an adsorbate's electron.", "slab's_band_edges_from_the_vacuum_eV": {"r²SCAN+rVV10": {"highest_filled": -5.23, "lowest_empty": -2.35}, "HSE06-D3(BJ)": {"highest_filled": -5.87, "lowest_empty": -2.41}}}}, "precursor_on_the_clean_surfaces": {"Ru(0001)": {"cell": "1.01 nm², 64 atoms before the gas, 3×3 k-points and 510 eV", "doubts": ["Some of these results are doubtful; see the notes after them."], "whole_molecule": {"held_by": "3 bonds between its Ru and the face's Ru and 5 bonds between its C and the face's Ru", "shortest_distances_Å": {"its Ru to the face's Ru": 2.56, "its C to the face's Ru": 2.14}, "its_most_stretched_bond": "Ru–C, by 114%", "bader_charge_of_the_bound_molecule_e": -0.38, "binding_energy_eV": {"r²SCAN+rVV10": -3.15, "rev-vdW-DF2": -2.7, "optB88-vdW": -2.62, "spread": "0.53 eV (17%)"}, "vibrations": "calculated", "desorption": {"log10_prefactor_per_second_at_250_C": 18.1, "log10_rate_constant_per_second": {"r²SCAN+rVV10": [-20.3, -13.0, -8.0], "rev-vdW-DF2": [-15.0, -8.6, -4.3], "optB88-vdW": [-14.0, -7.9, -3.7], "spread": [6.3, 5.1, 4.3]}}}, "fastest_reaction_by_r²SCAN+rVV10_at_250_C": {"equation": "Ru(EtCp)₂ → C₁₄H₁₇Ru* + H*, by C–H scission", "doubts": ["Its top is the highest structure on the lowest way through all that DFT's search calculated, and may be no true saddle.", "Some of these results are doubtful; see the notes after them."], "sort": "scission of one of its C–H bonds", "lengths_at_its_top_Å": {"C–H, parting": 1.44}, "bader_charge_of_the_gas's_atoms_at_its_end_e": -0.59, "reaction_energy_eV": {"r²SCAN+rVV10": -3.94, "rev-vdW-DF2": -3.44, "optB88-vdW": -3.31, "spread": "0.63 eV (16%)"}, "vibrations": "calculated", "log10_prefactor_per_second_at_250_C": 13.0, "notes_on_the_results": {"doubts": ["An approximate top stands in for its transition state, so its rate is rough.", "On its path the molecule comes near its periodic image, so the values include that contact."]}}, "other_reactions": [{"equation": "Ru(EtCp)₂ → Ru(EtCp)* + EtCp*", "no_result": "DFT followed it, but its top, its product or its rate was unsound, so its values are left out. As calculated it wasn't clearly faster than those that are given, though it might be."}], "notes_on_the_results": {"doubts": ["The bound molecule comes within 2.3 Å of its periodic image, so its energy includes that contact.", "The bound molecule has a bond far longer than in the gas (Ru–C, by 114%), so it's only loosely called whole. Its binding, and the barriers that count from it, are those of a molecule that has already opened or partly come apart."]}}, "AlN": {"cell": "1.00 nm², 144 atoms before the gas, 1×1 k-points and 510 eV", "doubts": ["Some of these results are doubtful; see the notes after them."], "whole_molecule": {"held_by": "no bond or hydrogen bond, going by distances", "shortest_distances_Å": {"its H to the face's N": 2.46}, "bader_charge_of_the_bound_molecule_e": -0.03, "binding_energy_eV": {"r²SCAN+rVV10": -0.82, "rev-vdW-DF2": -0.71, "optB88-vdW": -1.01, "HSE06-D3(BJ)": -0.85, "ωB97M-V": -0.94, "spread": "0.30 eV (37%)"}, "vibrations": "calculated", "desorption": {"log10_prefactor_per_second_at_250_C": 17.3, "log10_rate_constant_per_second": {"r²SCAN+rVV10": [8.9, 10.5, 11.6], "rev-vdW-DF2": [10.1, 11.5, 12.5], "optB88-vdW": [6.6, 8.7, 10.0], "HSE06-D3(BJ)": [8.4, 10.1, 11.3], "ωB97M-V": [7.4, 9.3, 10.6], "spread": [3.5, 2.8, 2.5]}}}, "fastest_reaction_by_r²SCAN+rVV10_at_250_C": {"equation": "N–H* + Ru(EtCp)₂ → N–Ru(EtCp)* + EtCpH", "doubts": ["Some of these results are doubtful; see the notes after them."], "sort": "exchange of its EtCp with the face's N–H", "lengths_at_its_top_Å": {"N–H, parting": 1.48, "H–C, forming": 1.27, "Ru–N, forming": 2.37}, "reaction_energy_with_the_by_product_in_the_gas_eV": {"r²SCAN+rVV10": 1.0, "rev-vdW-DF2": 1.05, "optB88-vdW": 0.81, "HSE06-D3(BJ)": 0.92, "spread": "0.24 eV (24%)"}, "desorption_barrier_of_the_by_product_eV": "The products lie under 0.1 eV higher apart than where the path ended, which may be a strained state.", "vibrations": "calculated", "log10_prefactor_per_second_at_250_C": 12.9, "notes_on_the_results": {"doubts": ["Another proposed path, which might be lower, came to nothing in DFT."]}}, "notes_on_the_results": {"doubts": ["The bound molecule comes within 2.6 Å of its periodic image, so its energy includes that contact."]}}}, "inhibitor_on_the_clean_surfaces": {"Ru(0001)": {"cell": "1.01 nm², 64 atoms before the gas, 3×3 k-points and 510 eV", "whole_molecule": {"held_by": "1 bond between its N and the face's Ru and 4 bonds between its C and the face's Ru", "shortest_distances_Å": {"its N to the face's Ru": 2.08, "its C to the face's Ru": 2.15}, "its_most_stretched_bond": "C–N, by 4%", "bader_charge_of_the_bound_molecule_e": -0.53, "binding_energy_eV": {"r²SCAN+rVV10": -2.79, "rev-vdW-DF2": -2.39, "optB88-vdW": -2.14, "spread": "0.65 eV (23%)"}, "vibrations": "calculated", "desorption": {"log10_prefactor_per_second_at_250_C": 17.9, "log10_rate_constant_per_second": {"r²SCAN+rVV10": [-15.4, -9.0, -4.7], "rev-vdW-DF2": [-10.6, -5.1, -1.4], "optB88-vdW": [-7.6, -2.7, 0.6], "spread": [7.8, 6.3, 5.3]}}}, "fastest_reaction_by_r²SCAN+rVV10_at_250_C": {"equation": "pyridine → C₅H₄N* + H*, by C–H scission", "doubts": ["Some of these results are doubtful; see the notes after them."], "sort": "scission of one of its C–H bonds", "lengths_at_its_top_Å": {"C–H, parting": 1.62}, "bader_charge_of_the_gas's_atoms_at_its_end_e": -0.96, "reaction_energy_eV": {"r²SCAN+rVV10": -2.65, "rev-vdW-DF2": -2.24, "optB88-vdW": -1.93, "spread": "0.72 eV (27%)"}, "vibrations": "calculated", "log10_prefactor_per_second_at_250_C": 12.8, "notes_on_the_results": {"doubts": ["By r²SCAN+rVV10 at 250 °C its H could return within a second, so its rate holds only if that H is carried off."]}}}, "AlN": {"cell": "1.00 nm², 144 atoms before the gas, 1×1 k-points and 510 eV", "whole_molecule": {"held_by": "no bond or hydrogen bond, going by distances", "shortest_distances_Å": {"its N to the face's H": 2.64}, "bader_charge_of_the_bound_molecule_e": 0.01, "binding_energy_eV": {"r²SCAN+rVV10": -0.53, "rev-vdW-DF2": -0.44, "optB88-vdW": -0.6, "HSE06-D3(BJ)": -0.52, "ωB97M-V": -0.6, "spread": "0.16 eV (30%)"}, "vibrations": "calculated", "desorption": {"log10_prefactor_per_second_at_250_C": 15.8, "log10_rate_constant_per_second": {"r²SCAN+rVV10": [10.8, 11.8, 12.4], "rev-vdW-DF2": [11.8, 12.6, 13.1], "optB88-vdW": [10.0, 11.1, 11.9], "HSE06-D3(BJ)": [10.9, 11.9, 12.5], "ωB97M-V": [9.9, 11.1, 11.8], "spread": [1.9, 1.5, 1.3]}}}, "reactions": "None was found, of the sorts that are searched."}}, "inhibitor_layers": {"Ru(0001)": {"form": "a layer of C₅H₄N from pyridine, held by C–Ru and N–Ru bonds (pyridine → C₅H₄N* + ½ H₂)", "molecules_in_the_cell": 8, "molecules_per_nm2": 5.1, "height_Å": 5.2, "bonds_to_the_face": {"N–Ru": {"for_each_molecule": 1.2, "mean_Å": 2.16}, "C–Ru": {"for_each_molecule": 1.4, "mean_Å": 2.13}}, "share_of_the_face_hidden_from_above": 0.98, "widest_opening_from_above_Å": 0.4, "widest_opening_with_one_missing_Å": 1.7, "energy_of_adding_the_first_eV": {"r²SCAN+rVV10": -1.98, "rev-vdW-DF2": -1.7, "optB88-vdW": -1.46, "spread": "0.52 eV (26%)"}}, "AlN": {"no_layer": "No layer was built, since by r²SCAN+rVV10 the whole molecule leaves within a second even at 100 °C, and no reaction that was found would leave a lasting product within an hour at 1 kPa and up to 400 °C."}}, "precursor_on_a_full_layer": {"Ru(0001)": {"cell": "1.57 nm², with 180 atoms in the slab and its layer, 2×2 k-points and a cutoff of 510 eV", "not_searched": ["The clean face's reaction Ru(EtCp)₂ → Ru(EtCp)* + EtCp* wasn't searched here."], "whole_molecule": {"held_by": "no bond or hydrogen bond, going by distances", "shortest_distances_Å": {"its C to an inhibitor's H": 2.68}, "height_of_its_Ru_above_the_undisturbed_layer's_highest_heavy_atom_Å": 3.9, "bader_charge_of_the_bound_molecule_e": 0.01, "binding_energy_eV": {"r²SCAN+rVV10": -0.63, "rev-vdW-DF2": -0.54, "optB88-vdW": -0.78, "spread": "0.24 eV (38%)"}, "vibrations": "estimated", "desorption": {"log10_rate_constant_per_second": {"r²SCAN+rVV10": [12.1, "at once", "at once"], "rev-vdW-DF2": ["at once", "at once", "at once"], "optB88-vdW": [10.3, 11.8, 12.8]}}}}}, "precursor_on_a_layer_with_one_molecule_missing": {"Ru(0001)": {"cell": "1.57 nm², with 170 atoms in the slab and its layer, 2×2 k-points and a cutoff of 510 eV", "not_searched": ["The clean face's reaction Ru(EtCp)₂ → Ru(EtCp)* + EtCp* wasn't searched here."], "whole_molecule": {"held_by": "no bond or hydrogen bond, going by distances", "shortest_distances_Å": {"its Ru to an inhibitor's H": 3.06}, "height_of_its_Ru_above_the_undisturbed_layer's_highest_heavy_atom_Å": 3.3, "bader_charge_of_the_bound_molecule_e": 0.0, "binding_energy_eV": {"r²SCAN+rVV10": -0.69, "rev-vdW-DF2": -0.58, "optB88-vdW": -0.81, "spread": "0.23 eV (33%)"}, "vibrations": "estimated", "desorption": {"log10_prefactor_per_second_at_250_C": 18.2, "log10_rate_constant_per_second": {"r²SCAN+rVV10": [11.3, 12.7, "at once"], "rev-vdW-DF2": [12.7, "at once", "at once"], "optB88-vdW": [9.9, 11.5, 12.6], "spread": [2.8, null, null]}}}, "fastest_reaction_by_r²SCAN+rVV10_at_250_C": {"equation": "Ru(EtCp)₂ → C₁₄H₁₇Ru* + H*, by C–H scission", "doubts": ["Some of these results are doubtful; see the notes after them."], "sort": "scission of one of its C–H bonds", "lengths_at_its_top_Å": {"C–H, parting": 1.61}, "reaction_energy_eV": {"r²SCAN+rVV10": 0.35, "rev-vdW-DF2": 0.67, "optB88-vdW": 0.61, "spread": "0.32 eV (91%)"}, "vibrations": "estimated", "log10_prefactor_per_second_at_250_C": 12.5, "notes_on_the_results": {"doubts": ["By r²SCAN+rVV10 at 250 °C its H could return within a second, so its rate holds only if that H is carried off.", "The search met a form of the layer that lies 0.22 eV below the one that it was given, and its energies count from that.", "The search moved inhibitors by up to 1.6 Å across the face, and the energies include that. No barrier to those moves was calculated, so the layer may block more than this shows."]}}, "notes_on_the_results": {"doubts": ["The search met a form of the layer that lies 0.22 eV below the one that it was given, and its energies count from that."]}}}, "comparison": {"about": "These are calculated steps on ideal slabs, and no forecast of whether or where a film grows, even where the methods agree. A rule that we built on such steps called 22 of 50 published cases of selective deposition rightly (44%), where always saying “no selectivity” gets 25. What follows comes from the same states as the rates above. The precursor's uptake is how often an empty site gains it for at least a second. Where the bound molecule stays that long, every collision is assumed to count, less any that a calculated saddle before that state turns back. Otherwise it's the collisions times the chance of its likeliest reaction that leaves its central atom there. It has a range where a product can fall back or carry that atom off, or where the whole molecule, if it ignored its neighbours, would fill most sites but leaves within a second, as the further step that uses that state up takes a second or no time. Where r²SCAN+rVV10 has a by-product leave within that second, its calculated exit is the further step, and gives no range. By our own criterion the inhibitor stays where a lone molecule takes the layer's form within 100 s at 100 Pa, and then can't return to the gas within a second. A form that loses an H to a metal, or an acidic one to a bare metallic nitride's N or a metal's adsorbed O (whose hop to the metal is assumed), stays instead unless it's over 0.2 eV uphill in free energy, with that H adsorbed or gone as H₂ at 0.1 Pa, and always where we lack the H's energy. The layer is then taken to be complete, unless heat removes one of its molecules, or takes one over the top of a scission on a metal (other than a β hydrogen's), within a second, which may only thin it, and the precursor then has no rate. Nor has it where a form that wouldn't last crosses such a top, or loses one of two fragments other than H, sooner than it returns to the gas. Otherwise, where no form stays the surface is taken to be clean, though a few molecules may still break there, and where only another form does, whose layer wasn't calculated, the precursor has no rate. A layer is full by our own cut-off on what a further molecule gains, and a missing molecule's site is as it was before the inhibitor came. Further bonds, cross-links and reactions of a molecule's leftover ligands are left out, and only a few sorts of loss were searched. A form that has given off a by-product is assumed not to return, though on a hydroxylated oxide it might, by taking a neighbouring OH's proton.", "the_inhibitor's_fate": {"Ru(0001)": {"note": "These leave out its decomposition, which has no calculated rate.", "r²SCAN+rVV10": ["stays unless it decomposes", "stays unless it decomposes", "stays unless it decomposes"], "rev-vdW-DF2": ["stays unless it decomposes", "stays unless it decomposes", "stays unless it decomposes"], "optB88-vdW": ["stays unless it decomposes", "stays unless it decomposes", "stays unless it decomposes"]}, "AlN": {"r²SCAN+rVV10": ["doesn't stay", "doesn't stay", "doesn't stay"], "rev-vdW-DF2": ["doesn't stay", "doesn't stay", "doesn't stay"], "optB88-vdW": ["doesn't stay", "doesn't stay", "doesn't stay"], "HSE06-D3(BJ)": ["doesn't stay", "doesn't stay", "doesn't stay"], "ωB97M-V": ["doesn't stay", "doesn't stay", "doesn't stay"]}}, "log10_of_the_precursor's_uptake_on_Ru(0001)_over_that_on_AlN": {"without the inhibitor": {"r²SCAN+rVV10": [36.6, 30.5, 26.3], "rev-vdW-DF2": [37.0, 30.8, 26.5], "optB88-vdW": [32.4, 27.1, 23.4], "spread": [4.6, 3.7, 3.1]}}, "at_250_C": {"the inhibitor": "By r²SCAN+rVV10, on Ru(0001) the inhibitor stays unless it decomposes, and on AlN it doesn't stay. On Ru(0001) no rate is given for the layer's loss by heat or H₂. The film's own surface is like Ru(0001), so in this model further doses of the inhibitor would fare on the film as they do there.", "without the inhibitor": "By r²SCAN+rVV10, on Ru(0001) the precursor binds by 3.2 eV and stays, and is assumed to be taken up at every collision, which is an upper limit, as any barrier on its way in is left out. On Ru(0001) its bound state already has a bond far longer than in the gas, and so is partly reacted. On AlN the precursor is taken up by reacting (N–H* + Ru(EtCp)₂ → N–Ru(EtCp)* + EtCpH), at under 10^-10 s⁻¹. On AlN that reaction may have an easier way than the one that is given, so the rate may be too low. Its calculated uptake is at least tenfold faster on Ru(0001) by all 3 methods."}}, "run_times": {"about": "Measured hours of all the calculations that this pair draws on, most of which other records share. A card is a GPU.", "programs": ["dft", "dft", "PET-MAD-S 1.6.0", "simple-dftd3 1.7"], "r²SCAN+rVV10": {"core_hours": 1590.46, "card_hours": 0.34}, "rev-vdW-DF2": {"core_hours": 163.5}, "optB88-vdW": {"core_hours": 158.59}, "HSE06-D3(BJ)": {"core_hours": 0.1, "card_hours": 0.05}, "ωB97M-V": {"core_hours": 0.1, "card_hours": 0.03}, "searches, and other runs": {"core_hours": 415.19, "card_hours": 0.16}}}